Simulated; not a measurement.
{"formula": "AlTi4N3", "space_group": "P6_3/mmc", "property": "relaxed structure and ground state", "method": {"name": "revPBE+D3", "program": "dft", "in_general": "The crystal is relaxed with density functional theory in a plane-wave PAW code, using revPBE+D3, with spin. That is revPBE, a GGA functional, with the D3(BJ) correction for dispersion forces. DFT starts from a learned potential's guess (PET-MAD or PET-OMat) where that lies near the starting structure, and from the starting structure too where the guess goes far. A few collinear magnetic orders are tried wherever a moment survives, and the relaxation keeps the starting symmetry unless such an order lowers it. All this is at 0 K, for perfectly ordered crystals, without zero-point energy, spin–orbit coupling or a Hubbard U."}, "structure": {"cell": {"a": 2.943, "c": 23.076}, "sites": [["Al", "2c", "1/3", "2/3", 0.25], ["Ti", "4e", 0, 0, 0.1555], ["Ti", "4f", "1/3", "2/3", 0.054], ["N", "2a", 0, 0, 0], ["N", "4f", "1/3", "2/3", 0.606]], "relaxed_in": "revPBE+D3", "starting_structure": "a measured one from the Crystallography Open Database", "before_relaxation": {"space_group": "P6_3/mmc", "cell": {"a": 2.991, "c": 23.396}, "sites": [["Al", "2c", "1/3", "2/3", 0.25], ["Ti", "4e", 0, 0, 0.1547], ["Ti", "4f", "1/3", "2/3", 0.0542], ["N", "2a", 0, 0, 0], ["N", "4f", "1/3", "2/3", 0.605]]}}, "values": {"volume_Å3_per_atom": 10.82, "density_g_per_cm3": 5.0, "formation_energy_eV_per_atom": -1.567, "band_gap_eV": 0.0, "magnetic_order": "none"}, "measured": ["Measured at an unlisted temperature: a = 2.991 Å and c = 23.396 Å (Rawn et al., Materials Research Bulletin 35, 1785, 2000; COD 1526338). The relaxed volume is 4.5% smaller. In the measured cell, the relaxed fractional coordinates put every atom within 0.03 Å of its measured place."], "notes_on_the_results": {"notes": ["Relaxed AlTi₄N₃: space group P6_3/mmc, 16 atoms in the primitive cell, 10.82 Å³ per atom, 5.00 g/cm³", "Neighbours: Al has 6 Ti at 2.77 Å and 6 Al at 2.94 Å [anticuboctahedron]. Ti1 has 3 N at 2.05 Å, 3 Al at 2.77 Å and 9 Ti (3 at 2.89 and 6 at 2.94 Å). Ti2 has 6 N (3 at 2.08 and 3 at 2.11 Å) and 12 Ti (3 at 2.89, 6 at 2.94 and 3 at 3.02 Å) [TiN₆ octahedron]. N1 has 6 Ti at 2.11 Å. N2 has 6 Ti (3 at 2.05 and 3 at 2.08 Å).", "Formation energy: −1.567 eV per atom, from fcc Al (space group Fm-3m), ω-Ti (space group P6/mmm; revPBE+D3 puts this form 19 meV per atom lower than hcp Ti) and N₂ molecules.", "Magnetism: no moments. No lower state came from starting with parallel spins.", "Band gap (revPBE+D3): none, as the valence and conduction bands overlap, by at least 0.34 eV. The density of states at the Fermi level, averaged over about 0.1 eV, is 0.14 per eV per atom."]}, "run_times": {"this_calculation": ["revPBE+D3 single point, 5 runs (16 atoms): from 7 s (64 k-points, spin-polarised) to 36 s (288 k-points, spin-polarised, light settings) on 4 vCPUs, summing to 80 s.", "revPBE+D3 relaxation (16 atoms, 294 k-points, 6 steps): 1.7 min on 4 vCPUs (Intel Xeon).", "revPBE+D3 single point with band energies, 2 runs (16 atoms, 338 k-points): 5 s (bands at 122 k-points) and 9 s (bands at 363 k-points) on 16 vCPUs (AMD EPYC).", "revPBE+D3 single point with band energies, 2 runs (16 atoms, 338 k-points): 7 s (bands at 24 k-points) and 7 s (bands at 28 k-points) on 4 vCPUs (AMD EPYC).", "s-dftd3, D3 dispersion energies at several volumes (16 atoms): 1 s on 4 vCPUs (AMD EPYC).", "Together these used 17 vCPU-minutes."]}}